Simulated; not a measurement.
{"formula": "Zr5Si3", "space_group": "I4/mcm", "property": "optical response and colour of a metal", "method": {"name": "r²SCAN", "program": "dft", "known_error": "In our tests on 21 metals, its reflectance near 633 nm missed the measured one by 4 percentage points in the median, but by 19 to 28 in copper, TiN and AuAl₂, and in an earlier test by 38 in VN."}, "notes": ["The spectrum is that of independent particles, without local fields or spin–orbit coupling. The free electrons' damping isn't calculated, but taken as 0.1 eV. The transitions between bands are smeared by 0.1 eV, and their lifetimes, which would smooth peaks and dips, are left out.", "A reflectance is a flat surface's at normal incidence, and the colour is that of its mirror reflection in daylight. They and ε are means over polarisations. The film is free-standing and has that mean ε, and the sunlight is AM1.5G. The sphere is far smaller than the wavelength, and a value for a range is a mean over photon energy. The dip is the lowest clear local minimum from 390 to 750 nm, and its place is only rough.", "The lowest plasmon is taken as the first energy at which ε₁ rises through zero with an ε₂ under 2, or under 5 if that zero is sharp. The strongest peak of energy loss can lie far higher. Over 8 eV ε₁ often grazes zero, so the plasmon can be many eV wide, and another zero could have counted. Its energy hasn't been tested against measurement."], "caution": "The crystal's structure or ground state is in some doubt; see the notes after the results.", "values": {"unscreened_plasma_energy_of_free_electrons_eV": 2.65, "least_unscreened_plasma_energy_over_polarisations_eV": 1.91, "polarisation_of_plasmon_and_onset": "along c", "lowest_plasmon_eV": 17.47, "interband_onset_eV": null, "reflectance_percent": {"450 nm": 46, "550 nm": 43, "633 nm": 45, "650 nm": 46}, "permittivity_at_633_nm": {"ε1": 2.9, "ε2": 14}, "dip_in_reflectance": {"wavelength_nm": 570, "reflectance_percent": 43}, "interband_ε2": {"0.5 eV": 68, "0.75 eV": 53, "1 eV": 37, "1.25 eV": 24, "1.5 eV": 17, "2 eV": 14, "3 eV": 16, "5 eV": 12}, "colour_CIELAB": {"L*": 72, "a*": 2, "b*": -3, "C*": 3}, "sunlight_absorbed_by_an_opaque_piece_percent": 46, "daylight_through_a_10_nm_film_percent": 30, "width_of_hyperbolic_range_eV": 0.0, "absorption_of_a_small_sphere_in_water_um2_per_um3": {"400 to 700 nm": 13, "700 to 1350 nm": 6.5}, "mean_interband_ε2_from_800_to_2500_nm": 39}, "structure": {"cell": {"a": 10.666, "c": 5.342}, "sites": [["Zr", "4b", 0, 0.5, 0.25], ["Zr", "16k", 0.0809, 0.2139, 0], ["Si", "4a", 0, 0, 0.25], ["Si", "8h", 0.1601, 0.6601, 0]], "relaxed_in": "r²SCAN", "starting_structure": "a calculated one from the Alexandria database"}, "ground_state": {"method": "r²SCAN", "program": "dft", "energy_above_hull_meV_per_atom": 68, "magnetic_order": "none"}, "notes_on_the_results": {"notes": ["The free electrons' plasma energy is 2.65 eV (1.9 across c and 3.7 along c). The plasmon is given for light polarised along c, where the crystal conducts best. That polarisation's ε₁ first rises through zero at 1.74 eV, but with an ε₂ of 13 that is too damped to count as a plasmon. The lowest zero that is sharp, or has little loss, is the plasmon at 17.47 eV.", "Up to 8 eV, the mean ε₂ of the transitions between bands has a local peak of 11 at 6.8 eV. For light polarised along c, the ε₂ of the transitions between bands is already over 1 at 0.3 eV, the lowest energy that is looked at, so no onset is given. A clear window, in which it stays under 1 just above the plasmon, is looked for only where the plasmon lies under 5 eV.", "At 633 nm, depending on the polarisation, it reflects 46% across c and 42% along c, a contrast of 4 points.", "The absorption of a small sphere of it in water has no strong, clear peak between 0.5 and 5 eV, but rises to 42 μm² per μm³ by 5 eV. The sphere's plasmon needs ε₁ near −3.5 and a small ε₂.", "From 3.51 eV to 5.03 eV, ε₁ is negative for one polarisation and positive for another, and that is the widest of several such stretches. But to count as hyperbolic it has to be larger in size than ε₂ in both, and no such range is 0.05 eV wide. Within that stretch it comes nearest at 4.53 eV, where ε is 1.8 + 9.5i across c and −2.0 + 11i along c.", "The remaining notes are on the crystal's structure and ground state.", "Another structure of this formula, a measured one (COD 1540890) in space group P6_3/mcm, lies 46 meV per atom below the crystal."]}, "run_times": {"this_property": ["r²SCAN single point with independent-particle optics (16 atoms, 192 k-points, 211 bands, k·p interpolation between the k-points): 2.3 min on 4 vCPUs (AMD EPYC)."]}}